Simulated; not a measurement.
{"formula": "FeGeSe", "space_group": "P2_1/c", "property": "refractive index and optical absorption", "method": {"name": "r²SCAN by independent particles, moved to HSE06's gap, without excitons, local fields, phonons or spin–orbit coupling", "program": "dft"}, "notes": ["The onsets share the error of HSE06's gap. In our tests on eight compounds of Cr, Fe, Co or Ni without moments, HSE06's gap was always wider than the measured one, by 0.5 to 2.3 eV, about as much as it lay above plain r²SCAN's.", "Coordinates of k are in the reciprocal axes of the conventional cell."], "caution": "Some of these results are doubtful; see the notes after them.", "values": {"refractive_index_at_long_wavelengths": 4.07, "electronic_permittivity": 16.6, "refractive_index_at_589_nm": 4.84, "refractive_index_at_589_nm_by_polarisation": {"at 3° from a": 4.54, "along b": 4.76, "nearly perpendicular to the ab plane": 5.21}, "birefringence_at_long_wavelengths": 0.251, "birefringence_at_589_nm": 0.668, "abbe_number": null, "onset_of_direct_absorption_at_1_per_μm_eV": 1.53, "onset_above_band_gap_eV": 0.17, "onset_of_direct_absorption_at_10_per_μm_eV": 1.85, "direct_absorption_at_589_nm_per_μm": 19, "efficiency_of_an_ideal_solar_cell_0.5_μm_thick_by_direct_absorption_percent": 27.0}, "structure": {"cell": {"a": 5.797, "b": 6.03, "c": 6.027, "beta": 118.43}, "sites": [["Fe", "4e", 0.2403, 0.005, 0.4981], ["Ge", "4e", 0.3467, 0.6571, 0.6946], ["Se", "4e", 0.1599, 0.1252, 0.8251]], "relaxed_in": "r²SCAN", "starting_structure": "a calculated one from the Alexandria database"}, "ground_state": {"method": "r²SCAN", "program": "dft", "energy_above_hull_meV_per_atom": 215, "magnetic_order": "none"}, "notes_on_the_results": {"notes": ["The shift to HSE06's gap, of 0.88 eV, is probably set by d or f levels. It would then be false for the other transitions, and this spectrum far from the real one.", "Every transition is moved up by 0.88 eV, which makes the least direct gap 1.52 eV, as in HSE06. The band gap in HSE06 is 1.36 eV, and without phonons nothing is absorbed between the two.", "The transition across r²SCAN's least direct gap, at a point near k = (0.52, 0.16, −0.24), is weak: its Kane energy 2|p|²/m is 0.03 eV, as a mean over polarisations. The first transition at that point whose mean Kane energy is 1 eV or more lies 1.87 eV higher.", "Some polarisation reaches 1 per μm at 1.52 eV, and at 1.64 eV all of them do, a spread of 0.12 eV. The first polarisation lies along b and the last nearly perpendicular to the ab plane, 90° apart.", "Up to 9 eV, the mean ε₂, smoothed, has a peak of 21 at 3.7 eV.", "Light of 589 nm lies above the direct gap, so the index there is the real part of a complex one, which we haven't tested and which can change fast with the wavelength. The mean index rises by 0.0922 from 656 to 486 nm, for an Abbe number of 41.6, which doesn't count, since the crystal absorbs at or near those wavelengths.", "Sunlight (AM1.5G) offers 34.2 mA/cm² above the band gap of 1.36 eV, of which a film 500 nm thick on a mirror, with no reflection at its front, absorbs 27.6 by direct transitions. With only the radiative loss of a perfect absorber with that gap, a film's efficiency would be 27.0%. That is as uncertain as the absorption near the edge.", "The shift exceeds the gap that it corrects, so the strength of the absorption near the edge is uncertain.", "If this gap lies between the filled and the empty d levels of Fe, HSE06 may overstate it, since in pyrite it sets such levels over 1 eV farther apart than GW does (Zhang and Jiang, 2021, Front. Chem. 9, 747972). The onsets would then be too high, and the index too low.", "The remaining notes are on the crystal's structure and ground state.", "At its size, the gap in r²SCAN is typically 20 to 40% too narrow, by our tests, and can be under half the real one."], "on_the_method": {"known_error": "In our test on pyrite, in which so large a shift was set by d levels, this method put the edge of absorption over 1 eV too high."}}, "run_times": {"this_property": ["HSE06 single point with band energies, 2 runs (12 atoms, 96 k-points): 54 s (bands at 8 k-points) and 57 s (bands at 1 k-point) on 16 vCPUs (AMD EPYC).", "r²SCAN single point with independent-particle optics, 2 runs (12 atoms, 180 k-points): 28 s (1 k-point for the optics, 37 empty bands) and 16 min (59 empty bands) on 4 vCPUs (AMD EPYC).", "Together these used 96 vCPU-minutes."]}}